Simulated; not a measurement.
{"formula": "SbO2", "space_group": "Pna2_1", "property": "Seebeck coefficient against doping and temperature", "of": {"carriers": "holes"}, "method": {"name": "Boltzmann equation at a constant relaxation time, on r²SCAN's bands with spin–orbit coupling", "program": "The DFT code and BoltzTraP2 26.3.1", "known_error": "In our only tests with gaps over 1 eV in r²SCAN, on three oxides and TiCoSb, whose gaps reach 2.2 eV, it fell short of all 14 measured coefficients, typically by a third. Our checks add no k-points between the lines that a note describes, so a value can occasionally be off by several times what they show, above all where many bands cross near an edge, as in a supercell."}, "notes": ["Each mass is that of one parabolic band with as many holes and the same conductivity or Seebeck coefficient.", "The values without an axis are for grains of all orientations side by side.", "While one sign of carrier conducts, the coefficient depends on how the relaxation time changes with energy, and not on its length. The second set of values has scattering in proportion to the density of states, which in doped crystals missed measurements by more, nearly always falling short, and sometimes had the wrong sign.", "Doping only moves the Fermi level in the static crystal's bands, which is crude at 10²¹ per cm³. Phonon drag and polarons are left out, and whether the crystal can be so doped or so heated isn't calculated.", "The remaining notes are on the crystal's structure and ground state.", "The gap in r²SCAN is typically 20 to 30% too narrow, by our tests."], "caution": "Some of these results are doubtful; see the notes after them.", "values": {"net_doping_per_cm3": [1e+18, 1e+19, 1e+20, 1e+21], "seebeck_coefficient_microvolt_per_K": {"300 K": [648, 450, 259, 107], "600 K": [746, 548, 351, 165], "900 K": [786, 588, 390, 195]}, "seebeck_coefficient_with_scattering_by_density_of_states_microvolt_per_K": {"300 K": [575, 378, 187, 52], "600 K": [680, 482, 287, 117], "900 K": [742, 544, 347, 164]}, "seebeck_coefficient_by_axis_microvolt_per_K": {"a": {"300 K": [660, 463, 272, 118], "600 K": [759, 561, 364, 176], "900 K": [795, 597, 398, 202]}, "b": {"300 K": [630, 433, 243, 98], "600 K": [723, 525, 328, 140], "900 K": [762, 564, 365, 170]}, "c": {"300 K": [623, 425, 231, 65], "600 K": [710, 512, 315, 134], "900 K": [766, 567, 370, 182]}}, "conductivity_over_relaxation_time_1e18_per_ohm_m_s": {"300 K": [0.009, 0.09, 0.88, 7.3], "600 K": [0.007, 0.07, 0.69, 6.2], "900 K": [0.0058, 0.058, 0.57, 5.2]}, "conductivity_over_relaxation_time_by_axis_1e18_per_ohm_m_s": {"a": {"300 K": [0.017, 0.17, 1.6, 15], "600 K": [0.014, 0.14, 1.4, 13], "900 K": [0.012, 0.12, 1.2, 12]}, "b": {"300 K": [0.0057, 0.057, 0.54, 4.0], "600 K": [0.0038, 0.038, 0.37, 3.1], "900 K": [0.0028, 0.028, 0.27, 2.4]}, "c": {"300 K": [0.0047, 0.047, 0.45, 2.8], "600 K": [0.0028, 0.028, 0.27, 2.1], "900 K": [0.002, 0.02, 0.2, 1.7]}}, "fermi_level_below_the_valence_band_top_eV": {"300 K": [-0.13, -0.07, 0.0, 0.09], "600 K": [-0.32, -0.2, -0.08, 0.06], "900 K": [-0.54, -0.36, -0.18, 0.01]}, "conductivity_mass_in_electron_masses": {"300 K": [3.1, 3.1, 3.2, 3.8], "600 K": [4.0, 4.0, 4.1, 4.5], "900 K": [4.9, 4.9, 4.9, 5.4]}, "seebeck_mass_in_electron_masses": {"300 K": [3.3, 3.3, 3.4, 3.9], "600 K": [3.5, 3.5, 3.5, 3.5], "900 K": [3.2, 3.2, 3.2, 3.1]}, "highest_power_factor_over_relaxation_time_1e10_W_per_m_K2_s": {"300 K": 8.6, "600 K": 17, "900 K": 20}, "doping_at_that_power_factor_per_cm3": {"300 K": 7e+20, "600 K": 9e+20, "900 K": 1e+21}, "seebeck_coefficient_at_that_power_factor_microvolt_per_K": {"300 K": 126, "600 K": 171, "900 K": 195}, "gap_of_these_bands_eV": 2.62}, "structure": {"cell": {"a": 5.458, "b": 4.839, "c": 11.852}, "sites": [["Sb", "4a", 0.0228, 0.0378, 0], ["Sb", "4a", 0.1303, 0.5011, 0.2485], ["O", "4a", 0.0772, 0.8011, 0.8051], ["O", "4a", 0.1502, 0.6658, 0.4064], ["O", "4a", 0.1537, 0.2976, 0.6925], ["O", "4a", 0.1811, 0.34, 0.0942]], "relaxed_in": "r²SCAN", "starting_structure": "a measured one from the Crystallography Open Database"}, "ground_state": {"method": "r²SCAN", "program": "dft", "energy_above_hull_meV_per_atom": 0, "magnetic_order": "none"}, "notes_on_the_results": {"notes": ["The bands have a gap of 2.62 eV, against a gap of 2.62 eV without spin–orbit coupling.", "Within 0.3 eV of their top, the valence bands have maxima at Γ (one valley) and at the zone-boundary point k = (0, 0, 0.5) (one valley, in one spin–orbit branch, 0.06 eV lower). Here k is in the reciprocal axes of the conventional cell. Valleys with a barrier of under 15 meV between them count as one. Where the coupling parts the spins, a valley that is named for a point may lie beside it. Where two bands cross, the interpolation can make the crossing look like a valley.", "The sums count the calculated bands' states within 1.2 eV of the band edges, with BoltzTraP2's limit on the Fermi function's argument (fd._FD_XMAX) set to 60. For the second set, our script finds the mean squared velocity at each energy in bins of 0.005 meV, on up to eight randomly shifted k-meshes.", "BoltzTraP2 interpolated the bands from 405 k-points that symmetry leaves distinct, and misses further points near the edges by about 1 meV. The crystal's lattice planes lie up to 11.9 Å apart, so each k-point near a band edge was put on a line of 16 across the zone, at right angles to those planes. As a check, the sums were repeated with lines of half as many, and with a Fourier series that is smoother from one line to the next, each time with other random shifts. That changes the given tables of Seebeck coefficients and conductivities by 5% or less, with a coefficient's size taken as at least 86 μV/K and at most 500.", "The highest power factor is sought among the dopings of 10¹⁷ to 10²¹ per cm³ that give the coefficient the carriers' own sign, and leave the Fermi level within 0.5 eV of the gap. At 900 K it is still rising at one of those limits."]}, "run_times": {"this_property": ["r²SCAN+SOC single point with band energies, 3 runs (24 atoms, 32 k-points): from 42 s (bands at 33 k-points) to 61 s (bands at 51 k-points) on 16 vCPUs (AMD EPYC), summing to 2.7 min.", "r²SCAN+SOC single point with band energies, 2 runs (24 atoms, 32 k-points, bands at 147 k-points): 2.5 to 7.7 min each on 16 vCPUs (Intel Xeon).", "BoltzTraP2, band interpolation and Boltzmann transport, 3 runs (24 atoms, 22 bands): from 21 s (219 irreducible k-points) to 31 s (405 irreducible k-points) on 4 vCPUs (AMD EPYC), summing to 77 s.", "BoltzTraP2, band interpolation and search for valleys (24 atoms, 22 bands, 117 irreducible k-points): 2 s on 4 vCPUs (AMD EPYC).", "Together these used 3.5 vCPU-hours."]}}